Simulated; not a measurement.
{"title": "Selective deposition: binding and first reactions of Cu(dmap)₂ [bis(1-dimethylamino-2-propoxo)copper] on methylated amorphous SiO₂ (a model of SiOCH), with 2.8 Si–CH₃ and 1.4 OH per nm²", "notation": "A star marks what is bound to the surface. dmap is 1-dimethylamino-2-propoxo.", "series": [{"series": "Selective deposition: Cu(dmap)₂ [bis(1-dimethylamino-2-propoxo)copper] on each surface", "what_changes": "the surface"}, {"series": "Selective deposition: each precursor on methylated amorphous SiO₂ (a model of SiOCH), with 2.8 Si–CH₃ and 1.4 OH per nm²", "what_changes": "the precursor"}], "method": {"slab": "The slab was cut from a glass that the learned potential PET-MAD-S 1.6 quenched from the melt, and that r²SCAN+rVV10 relaxed to zero stress. Its lower part is held, and the cut bonds there are capped with H or OH. That potential chose which silanols to condense, and CH₃ then took the place of four of the six OH that were left. One OH lies in the open, and the other is sheltered, on a Si that also bears a CH₃. r²SCAN+rVV10 relaxed that, and found none of a learned potential's annealed forms lower. For this record DFT relaxed all but the 34 held atoms of the slab's 109 (Si₂₉C₄H₂₀O₅₆), in a periodic cell of 12.05 by 12.04 Å at 91° (1.45 nm²) that is 35 Å high.", "dft": "Plane-wave PAW DFT, with a cutoff of 540 eV (around which the plane waves fade out), the Γ point alone, Gaussian smearing of 0.01 eV and a dipole correction. Each gas is one molecule in a box, at the same cutoff. Structures were converged on r²SCAN+rVV10's own forces, to 0.03 eV/Å unless a doubt says otherwise, by our optimiser, in which a learned potential only chooses the next point. Each energy is then a single point with a search for lower electronic states, magnetic ones included. The values in HSE06-D3(BJ), optB88-vdW, rev-vdW-DF2 and ωB97M-V are such single points on r²SCAN+rVV10's structures, and not those methods' own minima or saddles.", "search_for_poses": "Poses of the whole molecule were proposed by the learned potential PET-MAD-S 1.6.0 and another learned potential, from 240 starts and by brief heating. DFT relaxed 6 of the lowest. The bound state is the lowest that stayed whole, of those and of the reactions' own starts, and a lower one may exist.", "search_for_reactions": "The sorts of reaction were chosen by rule, from the molecule's groups and the face's sites. Each was searched with the potential PET-MAD (PET-MAD-S 1.6, learned from r²SCAN without spin), with D3(BJ) added, from many docked starts at a few sites of each kind and from the lowest poses, by climbing from half-made bonds and by driving them. A second search with a learned potential proposed further paths. DFT followed the likeliest paths of the likeliest sorts, going by their tops and by how firmly their products are held. A product is its own path's, and a lower one may lie at another site. A saddle has a negative curvature in DFT, and was followed down on both sides. No barrier was searched for between the gas, the bound state and a path's own start. A lower path, or another reaction altogether, may exist.", "states": "All of these are r²SCAN+rVV10's, unless a key names another method. An atom's number is its place in the cell, and a bonded neighbour is any atom within about 1.3 times the sum of the covalent radii, which at a saddle can be a mere contact. Energies count from the surface before the step, with any arriving gas far away. An imaginary wavenumber is from DFT's curvature along a direction that the optimiser's model gave, so its size is a lower limit. Atoms' moments are Hirshfeld's. A slab's gap and edges are those of the whole thin slab at its k-points, surface states and underside included, so they aren't the material's own. Where a molecule has no bound empty level, its LUMO is a state of its box. The dipole is the whole cell's, and is positive where its positive end is on top. Lists of vibrations hold the other atoms still, and so can give a smaller imaginary one. Positions are those of the molecule and the atoms that hold it, with the vacuum along +z."}, "known_errors": ["This method's transition states missed our check against measurements: r²SCAN+rVV10 put 18 of 19, mostly of small molecules on silicon and metals, lower against the gas than experiments do, and was off by 0.38 eV on average (76% of their mean size, or 3.7 decades in a rate at 250 °C), and rev-vdW-DF2 by 0.30 eV (59%). A second check judged r²SCAN+rVV10's mean errors by pass marks that we fixed beforehand. Its measurements are mostly of small molecules, and its desorptions mostly of weakly bound ones, near 200 K. The 55 free-energy barriers to desorption from metals were 22% off, mostly too high, which passes, but is no better than guessing one value for all (rev-vdW-DF2 was 30% off, mostly too low, and misses). Without Au and Ag r²SCAN+rVV10's error is 32%, which would miss. The 31 on bare oxides and graphite were 18% off, which passes (rev-vdW-DF2 was 29% off, and misses). The 20 prefactors of desorption were 1.5 decades off, mostly too high, which only just passes, but is no better than guessing one value for all. The 16 free-energy barriers to a first reaction on metals were 26% off, mostly too low, which misses (rev-vdW-DF2 was 26% off, mostly too low, and misses). The 14 free-energy barriers to a layer's decomposition on metals were 51% off, mostly too high, which misses, and is no better than guessing one value for all (rev-vdW-DF2 was 50% off, and misses). The worst was four times too high, in a perfect layer that left its fragments no free site, and 3 more layers gave no value. The 10 chances that a precursor reacts at a collision were 4.2 decades off, too high in 8, which misses, and is no better than guessing one value for all (rev-vdW-DF2 was 4.0 decades off, too high in 8, and misses). About half of those references are our estimates from the dose that saturates a face, whereas the calculation is for its best site. The 12 chances that H₂ or CH₄ reacts at a collision with a metal were 1.6 decades off, too high in 12, which passes (rev-vdW-DF2 was 1.0 decades off, too high in 10, and passes). The 43 full layers' densities were 27% off, which misses. On metals the outcome was right for 42 of 43 molecules that react on heating, and 18 of 27 that leave whole, which misses. Another 5 of its slowest cases hadn't ended. No rate was checked for a precursor of Mo, Ru or Hf, on a native oxide, or for any precursor on a layer.", "In r²SCAN+rVV10, 39 bound states moved by 0.02 eV on average (1% of the binding), and by 0.2 eV at most. The tops of 34 fastest reactions moved by 0.11 eV (11% of the barrier): four were lower by 0.1 to 0.5 eV, and three were higher, the worst by 0.8 and 1.2 eV. Once a slower reaction's top fell by 0.5 eV, which made it the fastest. Both searches share their potentials and their rules for sites, so they can miss the same path.", "Outside the rates, energies are electronic ones, extrapolated to no smearing, with no zero-point, thermal or entropy terms and no spin–orbit coupling. They hold for this slab and coverage, and the slab's size wasn't varied for this case.", "The face is one ideal slab, without steps, defects or impurities other than any that its description names, and it carries one such molecule in each cell.", "These are calculated steps on ideal slabs, and no forecast of whether or where a film grows, even where the methods agree. A rule that we built on such steps called 22 of 50 published cases of selective deposition rightly (44%), where always saying “no selectivity” gets 25.", "The SiOCH slab may not be in its lowest form. "], "doubts": ["This is one patch of 1.5 nm² of one glass, whose sites differ from each other and from other patches'. It has strained small rings, and hollows about 5 Å deep. Its methyls are all on top, where a real low-k film also has them inside, and often pores."], "binding": {"value": {"quantity": "adsorption energy, which is negative where it binds. With its sign turned it's the barrier to desorption, if none lies in the way of adsorption", "eV": {"r²SCAN+rVV10": -1.38, "HSE06-D3(BJ)": -1.53, "optB88-vdW": -1.66, "rev-vdW-DF2": -1.29, "ωB97M-V": -1.43}, "agreement": "The slab's 5 methods with dispersion agree on the sign, and span 0.37 eV, or 27% of r²SCAN+rVV10's value."}, "relaxed_poses_above_the_lowest_in_r²SCAN+rVV10_eV": "0.00, 0.00, 0.10, 0.56, 0.59, 0.61. These are the relaxations' own energies, before any search for a lower magnetic state.", "held_by": "1 hydrogen bond between its O and the face's H", "shortest_distances_Å": {"its O to the face's H": 1.41}, "states": {"the surface alone": {"bonded_neighbours_Å": {"O106": "H107 0.96, Si71 1.62", "H107": "O106 0.96"}, "bader_charges_e": {"O106": -1.43, "H107": 0.61}, "gap_eV": {"r²SCAN+rVV10": 6.29, "HSE06-D3(BJ)": 7.33}, "band_edges_from_the_vacuum_eV": {"r²SCAN+rVV10": {"highest_filled": -7.73, "lowest_empty": -1.43}, "HSE06-D3(BJ)": {"highest_filled": -8.57, "lowest_empty": -1.24}}, "dipole_e_Å": -0.13}, "the free molecule": {"bonded_neighbours_Å": {"Cu110": "O111 1.87, O130 1.87, N134 2.05, N115 2.05", "O111": "C112 1.39, Cu110 1.87"}, "bader_charges_e": {"Cu110": 1.05, "O111": -1.16}, "moments_muB": {"molecule": 1.0, "Cu110": 0.59}, "homo_lumo_gap_eV": {"r²SCAN+rVV10": 1.77, "HSE06-D3(BJ)": 3.87}}, "the bound molecule": {"bonded_neighbours_Å": {"O106": "H107 1.05, Si71 1.59", "H107": "O106 1.05", "Cu110": "O130 1.86, O111 1.90, N134 2.06, N115 2.07", "O111": "C112 1.41, Cu110 1.90"}, "bader_charges_e": {"O106": -1.54, "H107": 0.67, "Cu110": 1.07, "O111": -1.17, "sum over the atoms from the gas": 0.09}, "moments_muB": {"cell": 1.0, "Cu110": 0.59, "O130": 0.11}, "gap_eV": {"r²SCAN+rVV10": 1.76, "HSE06-D3(BJ)": 3.82}, "dipole_e_Å": 0.23}}, "vibrations": {"method": "r²SCAN+rVV10, harmonic, with imaginary wavenumbers written as negative", "moving_atoms": "C10H25CuN2O2", "zero_point_energy_less_the_reactants_eV": 0.04, "wavenumbers_per_cm": [3154, 3135, 3132, 3127, 3115, 3110, 3100, 3094, 3090, 3086, 3084, 3083, 3081, 3073, 3017, 3007, 2979, 2975, 2972, 2969, 2967, 2959, 2877, 2831, 2067, 1505, 1503, 1499, 1496, 1492, 1491, 1490, 1487, 1484, 1477, 1475, 1474, 1471, 1470, 1453, 1446, 1428, 1416, 1397, 1396, 1386, 1375, 1357, 1355, 1332, 1331, 1299, 1294, 1280, 1273, 1259, 1216, 1211, 1196, 1192, 1158, 1156, 1123, 1116, 1114, 1103, 1098, 1098, 1082, 1040, 1038, 1026, 1015, 959, 951, 925, 924, 872, 866, 848, 842, 636, 608, 543, 527, 501, 497, 481, 461, 423, 422, 391, 360, 325, 305, 301, 285, 278, 274, 269, 267, 258, 238, 233, 214, 174, 171, 161, 153, 139, 120, 103, 81, 71, 66, 57, 46, 38, 26, 15]}, "positions_Å": "Si71 10.34 0.72 14.55; O106 11.18 0.97 15.87; H107 11.69 0.24 16.41; Cu110 14.14 -0.51 17.99; O111 12.42 -0.70 17.18; C112 11.60 -1.52 17.99; C113 10.32 -1.90 17.27; C114 12.42 -2.75 18.35; N115 13.72 -2.32 18.90; C116 13.63 -2.08 20.35; C117 14.79 -3.28 18.62; H118 11.33 -0.98 18.91; H119 10.54 -2.40 16.33; H120 9.72 -2.57 17.89; H121 9.72 -1.01 17.06; H122 12.60 -3.31 17.44; H123 11.89 -3.40 19.07; H124 13.44 -3.02 20.88; H125 12.83 -1.38 20.56; H126 14.58 -1.64 20.68; H127 14.87 -3.41 17.54; H128 15.72 -2.88 19.00; H129 14.57 -4.25 19.09; O130 15.72 -0.43 18.96; C131 16.26 0.85 19.03; C132 17.75 0.78 19.34; C133 16.01 1.54 17.69; N134 14.60 1.37 17.29; C135 14.45 1.61 15.85; C136 13.71 2.28 18.03; H137 15.78 1.44 19.83; H138 17.90 0.25 20.28; H139 18.20 1.77 19.42; H140 18.26 0.22 18.55; H141 16.27 2.61 17.71; H142 16.62 1.05 16.93; H143 13.42 1.44 15.55; H144 14.73 2.64 15.61; H145 15.11 0.94 15.31; H146 12.68 2.11 17.71; H147 13.79 2.09 19.10; H148 13.98 3.32 17.83"}, "reactions": [{"sort": "exchange of its dmap with the face's O–H", "equation": "O–H* + Cu(dmap)₂ → O–Cu(dmap)* + Hdmap", "reacting_bonds": {"where_the_path's_search_began": "at an OH bonded to one Si, with that group's own hydrogen", "bonds_to_form": ["H107–O111", "Cu110–O106"], "bonds_to_break": ["O106–H107"], "bonds_free_to_break_or_stay": ["Cu110–O111", "Cu110–N115"]}, "outcome": "One saddle was found on the path.", "values": [{"quantity": "barrier, from the bound molecule to the highest saddle", "eV": {"r²SCAN+rVV10": 0.4, "HSE06-D3(BJ)": 0.44, "optB88-vdW": 0.42, "rev-vdW-DF2": 0.45, "ωB97M-V": 0.29}, "agreement": "The slab's 5 methods with dispersion span 0.16 eV, or 40% of r²SCAN+rVV10's value."}, {"quantity": "energy of the highest saddle, from the reactants apart", "eV": {"r²SCAN+rVV10": -0.99, "HSE06-D3(BJ)": -1.09, "optB88-vdW": -1.24, "rev-vdW-DF2": -0.85, "ωB97M-V": -1.14}, "agreement": "The slab's 5 methods with dispersion agree on the sign, and span 0.39 eV, or 39% of r²SCAN+rVV10's value."}, {"quantity": "reaction energy with all the products on the surface, from the reactants apart", "eV": {"r²SCAN+rVV10": -1.12, "HSE06-D3(BJ)": -1.23, "optB88-vdW": -1.37, "rev-vdW-DF2": -0.95, "ωB97M-V": -1.31}, "agreement": "The slab's 5 methods with dispersion agree on the sign, and span 0.42 eV, or 38% of r²SCAN+rVV10's value."}, {"quantity": "reaction energy with the by-product in the gas, from the reactants apart", "eV": {"r²SCAN+rVV10": 0.06, "HSE06-D3(BJ)": -0.18, "optB88-vdW": -0.16, "rev-vdW-DF2": 0.0, "ωB97M-V": -0.08}, "agreement": "The slab's 5 methods with dispersion disagree on the sign, and span 0.24 eV, about a value near zero."}, {"quantity": "desorption energy of the by-product, which includes the surface's relaxation afterwards, with no barrier searched for", "eV": {"r²SCAN+rVV10": 1.18, "HSE06-D3(BJ)": 1.05, "optB88-vdW": 1.2, "rev-vdW-DF2": 0.95, "ωB97M-V": 1.23}, "agreement": "The slab's 5 methods with dispersion agree on the sign, and span 0.28 eV, or 24% of r²SCAN+rVV10's value."}], "states": [{"state": "the path's start", "is": "a minimum", "energy_eV": -1.26, "lengths_Å": {"H107–O111": 1.44, "Cu110–O106": 3.05, "O106–H107": 1.04, "Cu110–O111": 1.92, "Cu110–N115": 2.04}, "bonded_neighbours_Å": {"O106": "H107 1.04, Si71 1.58", "H107": "O106 1.04", "Cu110": "O130 1.86, O111 1.92, N134 2.04, N115 2.04", "O111": "C112 1.41, Cu110 1.92", "N115": "C117 1.47, C116 1.47, C114 1.48, Cu110 2.04"}, "bader_charges_e": {"O106": -1.54, "H107": 0.66, "Cu110": 1.07, "O111": -1.16, "N115": -1.04, "sum over the atoms from the gas": 0.09}, "moments_muB": {"cell": 1.0, "Cu110": 0.59, "O130": 0.11}, "gap_eV": {"r²SCAN+rVV10": 1.78, "HSE06-D3(BJ)": 3.86}, "dipole_e_Å": 0.27}, {"state": "the saddle", "is": "a saddle", "energy_eV": -0.99, "lengths_Å": {"H107–O111": 1.0, "Cu110–O106": 2.12, "O106–H107": 1.6, "Cu110–O111": 2.39, "Cu110–N115": 2.06}, "angles_deg": {"O106–H107–O111": 149, "Cu110–O111–H107": 68, "H107–O106–Cu110": 72, "O111–Cu110–O106": 68, "N115–Cu110–O106": 100}, "imaginary_wavenumber_per_cm": 68, "bonded_neighbours_Å": {"O106": "Si71 1.57, Cu110 2.12", "H107": "O111 1.00", "Cu110": "O130 1.88, O106 2.12, N134 2.03, N115 2.06", "O111": "H107 1.00, C112 1.43", "N115": "C116 1.47, C117 1.47, C114 1.48, Cu110 2.06"}, "bader_charges_e": {"O106": -1.57, "H107": 0.63, "Cu110": 1.1, "O111": -1.17, "N115": -1.03}, "moments_muB": {"cell": 1.0, "Cu110": 0.61, "O130": 0.17}, "gap_eV": {"r²SCAN+rVV10": 1.61, "HSE06-D3(BJ)": 3.62}, "dipole_e_Å": 0.4}, {"state": "the path's end", "is": "a minimum", "energy_eV": -1.12, "lengths_Å": {"H107–O111": 0.98, "Cu110–O106": 1.92, "O106–H107": 1.71, "Cu110–O111": 3.04, "Cu110–N115": 2.12}, "bonded_neighbours_Å": {"O106": "Si71 1.57, Cu110 1.92", "H107": "O111 0.98", "Cu110": "O130 1.85, O106 1.92, N134 2.05, N115 2.12", "O111": "H107 0.98, C112 1.42", "N115": "C116 1.47, C117 1.48, C114 1.49, Cu110 2.12"}, "bader_charges_e": {"O106": -1.55, "H107": 0.61, "Cu110": 1.1, "O111": -1.17, "N115": -1.02}, "moments_muB": {"cell": 1.0, "Cu110": 0.61, "O130": 0.14}, "gap_eV": {"r²SCAN+rVV10": 1.77, "HSE06-D3(BJ)": 3.79}, "dipole_e_Å": 0.21}, {"state": "the surface after the step", "is": "a minimum", "lengths_Å": {"Cu110–O106": 1.8}, "bonded_neighbours_Å": {"O106": "Si71 1.57, Cu110 1.80", "Cu110": "O106 1.80, O130 1.80, N134 2.00"}, "bader_charges_e": {"O106": -1.52, "Cu110": 1.08}, "moments_muB": {"cell": 1.0, "Cu110": 0.61, "N134": 0.14, "O130": 0.13}, "gap_eV": {"r²SCAN+rVV10": 1.37, "HSE06-D3(BJ)": 3.25}, "band_edges_from_the_vacuum_eV": {"r²SCAN+rVV10": {"highest_filled": -5.38, "lowest_empty": -4.0}, "HSE06-D3(BJ)": {"highest_filled": -6.41, "lowest_empty": -3.15}}, "dipole_e_Å": -0.02}, {"state": "the leaving gas", "is": "a molecule of C₅H₁₃NO", "lengths_Å": {"H107–O111": 0.97}, "bonded_neighbours_Å": {"H107": "O111 0.97", "O111": "H107 0.97, C112 1.42", "N115": "C117 1.45, C116 1.45, C114 1.46"}, "bader_charges_e": {"H107": 0.57, "O111": -1.14, "N115": -1.05}, "homo_lumo_gap_eV": {"r²SCAN+rVV10": 5.38, "HSE06-D3(BJ)": 5.8}}], "vibrations_at_its_top": {"method": "r²SCAN+rVV10, harmonic, with imaginary wavenumbers written as negative", "moving_atoms": "C10H25CuN2O3", "zero_point_energy_less_the_reactants_eV": 0.09, "wavenumbers_per_cm": [3157, 3155, 3155, 3152, 3132, 3115, 3102, 3101, 3099, 3099, 3092, 3083, 3057, 3047, 3029, 3021, 3009, 3004, 2992, 2988, 2980, 2971, 2967, 2966, 2910, 1503, 1499, 1494, 1492, 1491, 1489, 1486, 1480, 1479, 1474, 1472, 1469, 1468, 1464, 1462, 1452, 1451, 1428, 1427, 1401, 1393, 1387, 1376, 1364, 1348, 1330, 1330, 1304, 1292, 1268, 1266, 1208, 1205, 1198, 1197, 1156, 1151, 1119, 1117, 1098, 1097, 1092, 1092, 1039, 1031, 1022, 1009, 959, 956, 939, 925, 916, 871, 870, 852, 844, 838, 604, 541, 536, 515, 493, 487, 477, 451, 416, 401, 378, 351, 320, 314, 305, 290, 285, 282, 268, 264, 248, 243, 238, 222, 212, 189, 183, 167, 157, 142, 140, 110, 84, 74, 66, 49, 47, 37, 32, 20, -79]}, "positions_Å": {"the saddle": "Si71 10.35 0.77 14.58; O106 11.25 0.86 15.87; H107 11.65 -0.56 16.49; Cu110 12.13 1.18 17.77; O111 11.81 -1.13 17.30; C112 10.50 -1.41 17.80; C113 10.32 -2.91 17.98; C114 10.34 -0.68 19.12; N115 10.53 0.79 18.99; C116 9.35 1.42 18.37; C117 10.72 1.36 20.33; H118 9.76 -1.04 17.08; H119 11.09 -3.31 18.64; H120 9.34 -3.14 18.40; H121 10.41 -3.40 17.01; H122 11.11 -1.04 19.80; H123 9.36 -0.88 19.57; H124 8.46 1.27 19.00; H125 9.18 1.01 17.38; H126 9.54 2.49 18.27; H127 11.62 0.94 20.78; H128 10.86 2.44 20.24; H129 9.85 1.14 20.96; O130 12.51 2.78 18.68; C131 13.78 3.28 18.43; C132 14.28 4.09 19.62; C133 14.71 2.11 18.14; N134 14.06 1.22 17.14; C135 14.69 -0.11 17.18; C136 14.18 1.78 15.78; H137 13.78 3.95 17.55; H138 15.28 4.50 19.44; H139 14.32 3.45 20.51; H140 13.60 4.91 19.82; H141 15.70 2.41 17.78; H142 14.83 1.53 19.06; H143 14.20 -0.76 16.46; H144 15.75 -0.04 16.92; H145 14.57 -0.54 18.17; H146 13.62 1.14 15.10; H147 13.74 2.77 15.75; H148 15.23 1.83 15.48", "the surface after the step": "Si71 10.33 0.72 14.56; O106 11.16 0.86 15.89; Cu110 12.08 1.90 17.04; O130 12.45 3.00 18.42; C131 13.82 3.29 18.53; C132 14.14 3.74 19.95; C133 14.59 2.04 18.15; N134 14.03 1.51 16.88; C135 14.22 0.06 16.75; C136 14.58 2.20 15.70; H137 14.10 4.11 17.84; H138 15.20 3.98 20.06; H139 13.88 2.95 20.66; H140 13.56 4.63 20.19; H141 15.67 2.20 18.04; H142 14.43 1.28 18.92; H143 13.72 -0.28 15.84; H144 15.28 -0.19 16.70; H145 13.77 -0.45 17.60; H146 14.02 1.89 14.82; H147 14.48 3.27 15.82; H148 15.63 1.94 15.57"}}], "rates": {"about": "Rates are by transition-state theory, from each named method's energies on r²SCAN+rVV10's structures, with a value for each temperature. The spread is the range of the methods' logarithms. rev-vdW-DF2 and optB88-vdW are close kin, so their agreement shows little. Gases are ideal, with their translation, rigid rotation, symmetry number and spin. Calculated vibrations are r²SCAN+rVV10's harmonic ones, of the whole molecule and of the surface's light atoms that it engages. A small imaginary one counts as real, and any under 50 cm⁻¹ is raised to that. Every site is taken to cover 0.2 nm², to match the calculated one, to ignore its neighbours and to trap each molecule that strikes it while it's empty. Desorption follows from that by detailed balance. “At once” marks a constant over kT/h, about 10¹³ s⁻¹, where this theory fails and no spread is given. A reaction's rate is how fast an unreacted site is converted for good, if that were its only reaction. A product can fall back until its by-product leaves, or until a further step uses it up, which is assumed to take a second. Only the time that a site spends unreacted is counted, so a rate can exceed that step's. The rate includes the wait for a molecule, so it can't exceed the collisions, and methods that all reach that limit may still differ on the barrier. Tunnelling, other conformers and a weakly bound molecule's free gliding are left out, so the spread isn't the whole error. These are single steps on an ideal face, and not rates of growth.", "celsius": [150, 250, 350, 450], "gas_pressure_Pa": 10, "log10_collisions_with_a_site_per_second": [4.2, 4.1, 4.1, 4.1], "the_whole_molecule": {"vibrations": "calculated", "entropy_of_adsorption_J_per_mol_K_at_250_C_and_1_bar": -215, "desorption": {"log10_prefactor_per_second_at_250_C": 19.1, "arrhenius_activation_energy_eV_at_250_C": {"r²SCAN+rVV10": 1.3, "rev-vdW-DF2": 1.21, "optB88-vdW": 1.58, "HSE06-D3(BJ)": 1.45, "ωB97M-V": 1.35}, "log10_rate_constant_per_second": {"r²SCAN+rVV10": [3.6, 6.6, 8.6, 10.0], "rev-vdW-DF2": [4.7, 7.4, 9.3, 10.6], "optB88-vdW": [0.3, 3.9, 6.4, 8.1], "HSE06-D3(BJ)": [1.9, 5.2, 7.4, 9.0], "ωB97M-V": [3.0, 6.1, 8.2, 9.7], "spread": [4.4, 3.5, 2.9, 2.5]}}, "log10_share_of_sites_taken_if_it_did_not_react": {"r²SCAN+rVV10": [-0.1, -2.4, -4.5, -5.9], "rev-vdW-DF2": [-0.6, -3.3, -5.2, -6.6], "optB88-vdW": [0.0, -0.2, -2.3, -4.0], "HSE06-D3(BJ)": [0.0, -1.1, -3.3, -4.9], "ωB97M-V": [0.0, -2.0, -4.1, -5.6], "spread": [0.6, 3.1, 2.9, 2.6]}}, "reactions": [{"equation": "O–H* + Cu(dmap)₂ → O–Cu(dmap)* + Hdmap", "vibrations": "calculated", "over_its_transition_state_from_the_bound_molecule": {"log10_prefactor_per_second_at_250_C": 12.7, "arrhenius_activation_energy_eV_at_250_C": {"r²SCAN+rVV10": 0.46, "rev-vdW-DF2": 0.51, "optB88-vdW": 0.49, "HSE06-D3(BJ)": 0.5, "ωB97M-V": 0.36}, "log10_rate_constant_per_second": {"r²SCAN+rVV10": [7.2, 8.2, 9.0, 9.5], "rev-vdW-DF2": [6.6, 7.8, 8.6, 9.1], "optB88-vdW": [6.9, 8.0, 8.8, 9.3], "HSE06-D3(BJ)": [6.7, 7.9, 8.6, 9.2], "ωB97M-V": [8.5, 9.3, 9.8, 10.2], "spread": [1.9, 1.5, 1.2, 1.1]}}, "log10_reverse_rate_constant_per_second": {"r²SCAN+rVV10": [11.2, 11.5, 11.6, 11.8], "rev-vdW-DF2": [11.6, 11.8, 11.9, 12.0], "optB88-vdW": [11.3, 11.5, 11.7, 11.8], "HSE06-D3(BJ)": [11.2, 11.4, 11.6, 11.8], "ωB97M-V": [10.8, 11.2, 11.4, 11.6], "spread": [0.8, 0.6, 0.5, 0.4]}, "desorption_of_its_by_product": {"log10_prefactor_per_second_at_250_C": 19.3, "arrhenius_activation_energy_eV_at_250_C": {"r²SCAN+rVV10": 1.05, "rev-vdW-DF2": 0.82, "optB88-vdW": 1.07, "HSE06-D3(BJ)": 0.92, "ωB97M-V": 1.1}, "log10_rate_constant_per_second": {"r²SCAN+rVV10": [6.8, 9.2, 10.8, 11.9], "rev-vdW-DF2": [9.5, 11.4, 12.6, "at once"], "optB88-vdW": [6.5, 9.0, 10.6, 11.8], "HSE06-D3(BJ)": [8.3, 10.4, 11.8, 12.8], "ωB97M-V": [6.1, 8.7, 10.4, 11.6], "spread": [3.4, 2.7, 2.2, null]}}, "log10_chance_that_a_colliding_molecule_reacts_before_it_leaves": {"r²SCAN+rVV10": [-0.9, -0.7, -0.6, -0.8], "rev-vdW-DF2": [-0.4, -0.4, -0.9, -1.5], "optB88-vdW": [0.0, 0.0, 0.0, -0.1], "HSE06-D3(BJ)": [0.0, 0.0, 0.0, -0.2], "ωB97M-V": [-0.1, -0.1, -0.1, -0.2], "spread": [0.9, 0.7, 0.9, 1.4]}, "log10_rate_per_site_per_second": {"r²SCAN+rVV10": [2.7, 3.4, 3.5, 3.2], "rev-vdW-DF2": [3.7, 3.7, 3.2, 2.5], "optB88-vdW": [2.1, 4.1, 4.1, 4.0], "HSE06-D3(BJ)": [3.7, 4.1, 4.1, 3.8], "ωB97M-V": [3.6, 4.1, 4.0, 3.9], "spread": [1.6, 0.7, 0.9, 1.5]}}]}, "run_times": ["placing of the adsorbate's starts, by geometry alone: 12 s on 4 vCPUs (AMD EPYC).", "relaxations with a learned potential, and not DFT, 2 runs (148 atoms): 1 to 58 s each on one shared H100.", "anneals by molecular dynamics, and relaxations with a learned potential, and not DFT, 2 runs (128 to 148 atoms): 38 to 51 s each on one shared H100.", "search for poses with the learned potential PET-MAD-S 1.6.0 and D3 (148 atoms): 1,447 s on 16 vCPUs (Intel Xeon).", "r²SCAN+rVV10 relaxation, with the learned potential PET-MAD choosing the steps, 11 runs (109 to 148 atoms): 38 to 431 s each on 16 vCPUs (AMD EPYC, Intel Xeon).", "r²SCAN+rVV10 single point, with a search for lower electronic states, 9 runs (109 to 148 atoms): 52 to 438 s each on 16 vCPUs (AMD EPYC, Intel Xeon).", "r²SCAN+rVV10 relaxation of a molecule in the DFT code, with the learned potential PET-MAD choosing the steps (39 atoms): 122 s on 16 vCPUs (AMD EPYC).", "r²SCAN+rVV10 single point of a molecule in the DFT code, with a search for lower electronic states (39 atoms): 110 s on 16 vCPUs (Intel Xeon).", "search for the step's paths with the learned potential PET-MAD and D3(BJ) (148 atoms): 3,615 s on 16 vCPUs (Intel Xeon).", "first guesses at the step's saddles with the learned potential PET-MAD and D3(BJ) (148 atoms): 764 s on 16 vCPUs (AMD EPYC).", "searches for saddles and their ends with a learned potential, and not DFT, 3 runs (148 atoms): 12 to 151 s each on one shared H100.", "turning groups about their bonds, with no energies: 3 s on 4 vCPUs (Intel Xeon).", "checks of the proposed structures with the learned potential PET-MAD and D3(BJ) (148 atoms): 458 s on 8 vCPUs (AMD EPYC).", "r²SCAN+rVV10 search for saddles and their ends in the DFT code, with the learned potential PET-MAD choosing the steps (148 atoms): 1,432 s on 32 vCPUs (AMD EPYC).", "r²SCAN+rVV10 relaxation of a molecule in the DFT code, with the learned potential PET-MAD choosing the steps (20 atoms): 27 s on 8 vCPUs (AMD EPYC).", "r²SCAN+rVV10 single point of a molecule in the DFT code, with a search for lower electronic states (20 atoms): 49 s on 8 vCPUs (AMD EPYC).", "rev-vdW-DF2 single point of a molecule in the DFT code, with a search for lower electronic states (39 atoms): 110 s on 16 vCPUs (Intel Xeon).", "optB88-vdW single point of a molecule in the DFT code, with a search for lower electronic states (39 atoms): 111 s on 16 vCPUs (Intel Xeon).", "HSE06-D3(BJ) single point of a molecule in the DFT code, with a search for lower electronic states (39 atoms): 179 s on 16 vCPUs (Intel Xeon).", "ωB97M-V single point of a molecule in the DFT code, with a search for lower electronic states (39 atoms): 349 s on 16 vCPUs (Intel Xeon).", "rev-vdW-DF2 single point of a molecule in the DFT code, with a search for lower electronic states (20 atoms): 28 s on 8 vCPUs (AMD EPYC).", "optB88-vdW single point of a molecule in the DFT code, with a search for lower electronic states (20 atoms): 27 s on 8 vCPUs (AMD EPYC).", "HSE06-D3(BJ) single point of a molecule in the DFT code, with a search for lower electronic states (20 atoms): 45 s on 8 vCPUs (AMD EPYC).", "ωB97M-V single point of a molecule in the DFT code, with a search for lower electronic states (20 atoms): 99 s on 8 vCPUs (AMD EPYC).", "rev-vdW-DF2 single point, with a search for lower electronic states, 2 runs (109 to 148 atoms): 49 to 117 s each on 16 vCPUs (AMD EPYC).", "optB88-vdW single point, with a search for lower electronic states, 2 runs (109 to 148 atoms): 37 to 136 s each on 16 vCPUs (AMD EPYC, Intel Xeon).", "HSE06-D3(BJ) single point, with a search for lower electronic states (109 atoms): 16 s on one H200.", "ωB97M-V single point, with a search for lower electronic states (109 atoms): 30 s on one H200.", "rev-vdW-DF2 single points on 4 structures in the DFT code, with a search for lower electronic states (148 atoms): 477 s on 16 vCPUs (Intel Xeon).", "optB88-vdW single points on 4 structures in the DFT code, with a search for lower electronic states (148 atoms): 1,036 s on 16 vCPUs (Intel Xeon).", "HSE06-D3(BJ) single points on 4 structures in the DFT code, with a search for lower electronic states (148 atoms): 1,199 s on 16 vCPUs (AMD EPYC).", "a run of the DFT code that needed more memory (148 atoms): 5,166 s on 16 vCPUs (Intel Xeon).", "ωB97M-V single points on 4 structures in the DFT code, with a search for lower electronic states (148 atoms): 2,951 s on 32 vCPUs (AMD EPYC).", "r²SCAN+rVV10 force constants by finite differences in the DFT code, 14 runs (39 to 148 atoms): 84 to 4,433 s each on 16 vCPUs (AMD EPYC, Intel Xeon).", "HSE06-D3(BJ) single point, with a search for lower electronic states (148 atoms): 1,093 s on 16 vCPUs (Intel Xeon).", "ωB97M-V single point, with a search for lower electronic states (148 atoms): 2,058 s on 16 vCPUs (Intel Xeon).", "r²SCAN+rVV10 force constants by finite differences in the DFT code (20 atoms): 747 s on 8 vCPUs (AMD EPYC)."]}